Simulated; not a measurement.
{"formula": "Ag4SiO4", "space_group": "P4_2/n", "property": "point defect", "of": {"defect": "F on O's site"}, "method": {"name": "HSE06 supercell at one k-point, with the atoms held where r²SCAN left them after a search in PBEsol, and corrected for its size", "program": "VASP 6.6.1, with our DFT code for the band gap and the permittivities, and pydefect 0.10.1 for the correction", "known_error": "Twenty donors' levels were 0.13 eV from measured ones on average, but the eight deeper than 0.1 eV were 0.3 off and the worst 1.2."}, "notes": ["Charges from +1 to −1 were calculated, in a supercell of 72 atoms whose images lie 10.5 Å apart. There, at one mean-value k-point, away from Γ, VASP relaxed ten defect structures with PBEsol, and then, with r²SCAN, the best at each charge that the defect held. A relaxation stops, often at its first step in the second functional, once it is predicted to gain under 4 meV more in the first or 8 meV in the second, and that gain is counted. One that runs out of steps may have up to 50 meV left. The size correction (after Kumagai and Oba) uses a static permittivity of 8.6 to 9.1 by axis.", "Only the nearest neighbours are listed, so longer bonds may be left out.", "The remaining notes are on the crystal's structure and ground state.", "r²SCAN puts Cu's and Ag's filled d levels too high, so such a compound's gap is typically 0.8 to 1.5 eV too narrow, and can close."], "caution": "Some of these results are doubtful; see the notes after them.", "structure": {"origin_choice": 2, "cell": {"a": 7.415, "c": 4.758}, "sites": [["Ag", "8g", 0.0733, 0.6389, 0.208], ["Si", "2a", 0.25, 0.25, 0.25], ["O", "8g", 0.0794, 0.1871, 0.0549]], "relaxed_in": "r²SCAN", "starting_structure": "a measured one from the Crystallography Open Database"}, "values": {"host_band_gap_eV": 1.85, "stable_charges": null, "transition_levels": null}, "ground_state": {"method": "r²SCAN", "program": "our DFT code", "energy_above_hull_meV_per_atom": 0, "magnetic_order": "none"}, "notes_on_the_results": {"notes": ["VASP then ran HSE06 on two of the defect's structures and on the perfect cell, with the atoms held. Those are the states that were stable in r²SCAN or might become so, and the hybrid hasn't tested any other charge. The valence-band top is the perfect cell's highest level, moved by r²SCAN's step from its k-point to the true top, and the gap of 1.8 eV is HSE06's by our DFT code.", "A charge of −1 isn't counted, since its last carriers may belong to the host, and stay near the defect only in so small a cell. But it may be a real state of the defect.", "As the Fermi level rises through the gap, the defect's charge seems to go from +1 to −1. (+1/−1) isn't settled: at a charge of 0, the search for a trapped electron found only one that has at most a quarter of its orbital on any one atom, and whose depth this method can't give. Whatever that state's energy, the charges +1 and −1 cross 1.42 eV above the valence-band top and 0.43 eV below the conduction-band bottom, so the donor level is at least that deep. The charge of −1 may not be stable at all, since the state at a charge of 0 may lie lower.", "Counting from the valence-band top, the study from r²SCAN's energies, in the same gap, has (+1/−1) unsettled at 1.61 eV. Not all of that study's levels are settled.", "At a charge of +1, it has 1 Si at 1.65 Å, where O had 1 Si at 1.64 Å and 2 Ag at 2.13 Å (of which 2 Ag are now 2.42 to 2.63 Å away), and lies 0.3 Å off the site. At a charge of −1, it has 1 Si at 1.62 Å, where O had 1 Si at 1.64 Å and 2 Ag at 2.13 Å (of which 2 Ag are now 2.53 to 2.85 Å away), and lies 0.6 Å off the site, and 2 Ag atoms have moved 0.6 to 0.8 Å off their sites.", "At a charge of −1 the extra electrons spread widely from each of the search's usual starting structures that settled in PBEsol, whose conduction band lies too low. So three distorted starting structures were relaxed again at a k-point where that band lies 0.45 eV higher. None gave a settled structure with those electrons localised in the gap. A DX centre isn't ruled out."]}, "run_times": {"this_property": ["Our DFT code, r²SCAN single point (18 atoms, 45 k-points): 9 s on 4 vCPUs (AMD EPYC).", "Our DFT code, HSE06 single point with band energies (18 atoms, 54 k-points, bands at 2 k-points): 82 s on 16 vCPUs (AMD EPYC).", "Our DFT code, r²SCAN single point with band energies (18 atoms, 64 k-points, bands at 4 k-points): 10 s on 4 vCPUs (AMD EPYC).", "Our DFT code, r²SCAN DFPT Γ-point phonons, permittivity and Born charges with their ground state (18 atoms, 90 k-points, further k-points of its own for the field's response): 4.6 min on 4 vCPUs (Intel Xeon 6975P-C).", "pydefect, finite-size charge corrections, 15 runs: 2 to 3 s each on 4 vCPUs, summing to 36 s.", "Its runs, timed or not, include those on the perfect crystal, and the semilocal search for the defect's structures."]}}